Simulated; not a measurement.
{"material": "amorphous SiO₂/largely crystalline HfO₂ with an oxide layer of 50% Bi and 50% Sc, at 3.6×10¹⁴ cations/cm²", "family": "thinner and thicker dipole layers between amorphous silica and largely crystalline hafnia", "design": {"dopant": "Sc", "codopant": "Bi", "share": 50, "cations": 4}, "added_cations_1e14_per_cm2": {"Bi": 1.81, "Sc": 1.81}, "method": "Learned potentials made this structure. NEP89 quenched the two films, and PET-MAD relaxed them, and then, with every mass set to 25 u, melted the middle of the stack at 5000 K, held it at 3200 K for 4.5 ps, cooled it to 1400 K in 9 ps and then to 100 K, and relaxed it. r²SCAN at 500 eV (PAW, Γ point, dipole correction) then relaxed it for up to 12 steps, towards 0.12 eV/Å. Atoms tagged 0 stayed where the potentials put them, and those tagged 2 moved as one body. The undoped stacks' and crystalline oxides' values were calculated beforehand in the DFT code, with the same PAW files. A threshold shift is the vacuum step of a blank, which is the same stack with a layer of HfO₂, less this stack's. The blank's layer has as many cations as this one. What HSE06 adds to the blank is taken from a blank with eight. No cell was tested for whether bonds still join the silica to the hafnia.", "check_against_measurements": "At this dose the method failed its check. With La, Al and Y, mean shifts from the blank were 0.165 V off, where predicting no shift gives 0.166, though the three came out in the measured order. From the stack with no layer, which wasn't the check's zero, they were 0.05 V off. The measured values were interpolated or scaled from other doses, and the other elements and quantities are unchecked at this one. No measured shift was compared for Bi. Measured with Sc alone, in other stacks: −0.05 V for a whole film of its oxide, with fixed charge taken out (Adachi et al., ECS Transactions 11(4), 157, 2007).", "limits": "There is no silicon channel, gate metal or fixed charge, and the layer was put at the interface by hand. The potentials have no explicit long-range electrostatics. PET-MAD's energies favour large dipoles more than r²SCAN's do, so it probably exaggerates differences between layers. The slab's free faces can set its gap. The melt's height is fixed by an assumed volume for each oxide, which the added thickness mostly repeats.", "note": "This is one small glass. Its step scatters from glass to glass by 0.6 to 1.2 V, depending on the layer, so only the mean of many is a prediction. A state's shares are as the DFT code divides it among the atoms, and another division would give other shares.", "zero_of_the_shifts": "The blank only adds HfO₂ to HfO₂, which should shift nothing, yet its vacuum step lies 0.21 ± 0.05 V from that of the stack with no layer, for an unknown cause. So the zero of these shifts is unsure by about that much, and those from the blank were mostly more negative than the measured ones.", "threshold_shift_of_all_cells_V": {"mean": -0.332, "standard_error": 0.062, "cells": 126, "mean_from_the_stack_with_no_layer": -0.119}, "r2SCAN": {"vacuum_step_hafnia_less_silica_eV": -1.233, "slab_gap_eV": 3.5, "highest_filled_state_shares": {"Si": 0.04, "O": 0.96, "Hf": 0.0, "Bi": 0.0, "Sc": 0.0}, "lowest_empty_state_shares": {"Si": 0.51, "O": 0.47, "Hf": 0.0, "Bi": 0.02, "Sc": 0.0}, "threshold_shift_V": -0.312, "largest_force_left_eV_per_angstrom": 0.059, "dopants": {"Bi": {"effective_coordination_number": 3.39, "oxygen_bond_angstrom": 2.167, "share_of_its_oxygens_on_Si": 0.57, "share_of_its_oxygens_on_Hf": 0.57}, "Sc": {"effective_coordination_number": 5.1, "oxygen_bond_angstrom": 2.116, "share_of_its_oxygens_on_Si": 0.17, "share_of_its_oxygens_on_Hf": 1.0}}, "Si_O_Si_bridges": 42, "oxygens_on_one_Si": 12, "O_O_bonds": 0}, "structure_from_the_learned_potentials": {"cell_angstrom": [10.5, 10.5, 28.0], "elements": "Si O Si Si Si O O O O Si O O Si O O O O O Si O O Si O O Si Si O Si O Si O O O O Si O O Si O Si O O O Si Si O Si Si Si O Si O O O Si O O O O O O O O Si O O O O O Si O O O Hf Hf Hf Hf Hf Hf O Hf O Hf O O O O O Hf Hf O O O O Hf O O O Hf O O O O O Hf O O O O Hf Hf Hf Hf O O O O O O O O Hf O Hf O O O Hf O O O O Hf O O O O Hf O Hf O O Hf O O Bi O Bi O O Sc Sc O O", "tags": "1111011000111011111000110010011000100100011110010011110001100100001101111212212111112121222112222111121212112122121122111121122111221122222212221111111111", "positions_angstrom": [[9.818, 10.4, 15.209], [7.137, 10.31, 11.746], [6.749, 8.708, 11.763], [2.425, 7.517, 9.566], [8.864, 7.868, 6.435], [0.088, 2.304, 12.205], [1.797, 6.75, 10.84], [5.533, 2.681, 6.772], [7.373, 4.471, 6.132], [2.384, 2.802, 8.988], [2.506, 8.137, 15.277], [9.238, 3.654, 10.328], [3.749, 3.982, 13.137], [10.433, 10.126, 8.663], [2.994, 8.904, 10.137], [8.686, 1.076, 9.934], [7.241, 8.251, 10.285], [3.415, 1.825, 9.691], [7.255, 6.988, 9.293], [9.747, 3.645, 5.483], [7.304, 3.575, 8.576], [9.928, 2.061, 5.863], [7.921, 3.991, 14.099], [7.388, 7.94, 13.019], [4.35, 5.27, 8.892], [6.373, 3.944, 7.282], [0.088, 7.208, 15.984], [0.784, 9.171, 7.651], [3.167, 4.187, 8.773], [1.591, 6.002, 12.276], [0.523, 4.856, 11.901], [6.188, 0.344, 5.753], [8.029, 0.079, 7.599], [1.421, 7.861, 8.336], [0.095, 3.504, 11.154], [2.064, 2.247, 7.524], [4.922, 0.519, 8.106], [6.713, 3.224, 13.323], [10.311, 8.581, 6.514], [8.949, 4.845, 6.265], [3.718, 6.763, 8.971], [0.943, 6.958, 13.42], [8.294, 10.127, 14.659], [8.57, 4.472, 9.139], [4.792, 0.993, 9.643], [1.906, 10.106, 6.968], [2.13, 1.106, 6.391], [7.4, 1.215, 10.957], [5.07, 1.144, 6.606], [5.334, 5.141, 7.623], [3.88, 9.229, 11.456], [5.15, 8.332, 11.837], [5.396, 4.159, 12.952], [8.354, 5.921, 9.791], [7.746, 10.481, 5.993], [3.649, 1.097, 5.807], [9.071, 6.394, 5.76], [5.87, 6.053, 9.666], [2.567, 0.522, 16.35], [9.815, 1.931, 7.492], [0.899, 1.515, 5.392], [2.848, 9.425, 12.666], [9.45, 4.824, 7.822], [9.256, 0.728, 8.431], [8.181, 7.773, 7.92], [7.981, 8.925, 5.553], [3.013, 5.418, 12.82], [6.174, 1.698, 10.001], [8.751, 1.072, 5.276], [0.995, 7.832, 14.787], [4.544, 0.108, 10.955], [1.143, 3.032, 9.952], [6.333, 8.867, 16.146], [7.127, 9.072, 22.295], [5.158, 7.31, 17.283], [8.877, 6.487, 21.196], [5.375, 1.236, 21.194], [2.941, 4.798, 18.524], [5.375, 6.485, 21.197], [10.263, 1.432, 15.018], [7.455, 5.266, 18.342], [4.071, 5.648, 16.959], [6.468, 0.421, 15.331], [3.442, 3.534, 14.705], [1.874, 10.366, 22.665], [8.477, 3.537, 19.122], [0.13, 5.079, 20.717], [2.157, 6.748, 19.069], [0.126, 9.074, 22.296], [1.875, 6.486, 21.201], [0.122, 10.328, 20.712], [2.039, 0.586, 19.048], [0.363, 2.168, 17.468], [3.624, 10.323, 20.71], [0.126, 3.822, 22.298], [7.127, 2.349, 20.906], [1.873, 2.672, 22.721], [8.989, 4.577, 16.988], [0.28, 6.952, 17.945], [3.288, 2.952, 17.289], [9.075, 6.497, 18.941], [8.877, 7.923, 22.723], [4.087, 9.16, 17.935], [5.375, 10.364, 22.666], [7.208, 2.062, 18.379], [0.127, 7.604, 20.906], [1.843, 3.47, 19.446], [2.173, 1.204, 13.992], [8.874, 10.365, 22.67], [3.774, 0.936, 17.956], [8.877, 1.236, 21.195], [3.626, 9.072, 22.294], [0.081, 0.252, 18.381], [1.876, 7.926, 22.724], [5.429, 1.308, 19.119], [0.861, 8.814, 18.417], [7.128, 10.322, 20.71], [3.625, 7.598, 20.908], [6.834, 6.365, 16.694], [6.18, 3.766, 17.785], [3.165, 2.932, 12.082], [9.159, 3.272, 15.506], [0.125, 2.356, 20.903], [1.733, 2.41, 15.59], [5.295, 1.353, 16.668], [7.127, 7.599, 20.907], [8.873, 5.114, 22.668], [3.067, 9.965, 14.631], [8.861, 0.979, 19.085], [1.071, 5.078, 17.683], [5.376, 2.672, 22.72], [3.622, 5.071, 20.714], [10.488, 3.699, 18.718], [6.07, 2.269, 14.475], [7.123, 5.073, 20.712], [3.625, 2.349, 20.907], [5.374, 5.113, 22.67], [3.624, 3.82, 22.297], [8.877, 2.673, 22.723], [1.873, 1.238, 21.192], [5.637, 6.534, 19.019], [5.376, 7.923, 22.721], [7.126, 3.82, 22.296], [1.876, 5.115, 22.677], [0.512, 3.841, 15.131], [1.899, 1.249, 11.915], [7.395, 2.364, 12.118], [7.866, 7.812, 15.074], [4.942, 10.217, 14.335], [7.887, 1.811, 16.499], [2.709, 8.874, 19.239], [4.941, 3.398, 16.145], [0.352, 9.343, 14.449], [9.77, 9.978, 16.76]]}, "structure_after_r2SCAN": {"cell_angstrom": [10.5, 10.5, 28.0], "elements": "Si O Si Si Si O O O O Si O O Si O O O O O Si O O Si O O Si Si O Si O Si O O O O Si O O Si O Si O O O Si Si O Si Si Si O Si O O O Si O O O O O O O O Si O O O O O Si O O O Hf Hf Hf Hf Hf Hf O Hf O Hf O O O O O Hf Hf O O O O Hf O O O Hf O O O O O Hf O O O O Hf Hf Hf Hf O O O O O O O O Hf O Hf O O O Hf O O O O Hf O O O O Hf O Hf O O Hf O O Bi O Bi O O Sc Sc O O", "tags": "1111011000111011111000110010011000100100011110010011110001100100001101111212212111112121222112222111121212112122121122111121122111221122222212221111111111", "positions_angstrom": [[10.099, 10.239, 15.193], [7.159, 10.297, 11.764], [6.792, 8.685, 11.732], [2.423, 7.501, 9.561], [8.864, 7.868, 6.435], [0.138, 2.235, 12.215], [1.858, 6.674, 10.827], [5.533, 2.681, 6.772], [7.373, 4.471, 6.132], [2.384, 2.802, 8.988], [2.798, 7.954, 15.21], [9.274, 3.651, 10.331], [3.937, 3.909, 13.147], [10.433, 10.126, 8.663], [2.982, 8.891, 10.127], [8.71, 1.066, 9.928], [7.322, 8.276, 10.26], [3.443, 1.843, 9.685], [7.295, 6.999, 9.284], [9.747, 3.645, 5.483], [7.304, 3.575, 8.576], [9.928, 2.061, 5.863], [8.139, 3.896, 14.09], [7.432, 7.889, 12.964], [4.35, 5.27, 8.892], [6.373, 3.944, 7.282], [0.382, 7.052, 15.979], [0.784, 9.171, 7.651], [3.167, 4.187, 8.773], [1.728, 5.888, 12.25], [0.634, 4.762, 11.906], [6.188, 0.344, 5.753], [8.029, 0.079, 7.599], [1.421, 7.861, 8.336], [0.121, 3.436, 11.165], [2.064, 2.247, 7.524], [4.922, 0.519, 8.106], [6.909, 3.162, 13.318], [10.311, 8.581, 6.514], [8.949, 4.845, 6.265], [3.718, 6.763, 8.971], [1.109, 6.836, 13.407], [8.598, 9.928, 14.608], [8.582, 4.463, 9.146], [4.81, 1.002, 9.639], [1.906, 10.106, 6.968], [2.13, 1.106, 6.391], [7.435, 1.185, 10.948], [5.07, 1.144, 6.606], [5.334, 5.141, 7.623], [3.93, 9.186, 11.406], [5.201, 8.281, 11.749], [5.588, 4.099, 12.988], [8.372, 5.911, 9.8], [7.746, 10.481, 5.993], [3.649, 1.097, 5.807], [9.071, 6.394, 5.76], [5.899, 6.107, 9.632], [2.888, 0.349, 16.342], [9.815, 1.931, 7.492], [0.899, 1.515, 5.392], [2.942, 9.364, 12.648], [9.45, 4.824, 7.822], [9.256, 0.728, 8.431], [8.181, 7.773, 7.92], [7.981, 8.925, 5.553], [3.168, 5.319, 12.77], [6.197, 1.688, 10.019], [8.751, 1.072, 5.276], [1.268, 7.683, 14.774], [4.565, 0.082, 10.925], [1.152, 2.973, 9.957], [6.627, 8.672, 16.021], [7.525, 8.828, 22.245], [5.541, 7.099, 17.23], [9.275, 6.244, 21.146], [5.772, 0.992, 21.144], [3.322, 4.584, 18.482], [5.773, 6.242, 21.147], [10.534, 1.266, 14.992], [7.823, 5.048, 18.288], [4.461, 5.438, 16.91], [6.736, 0.232, 15.227], [3.704, 3.447, 14.718], [2.272, 10.123, 22.615], [8.843, 3.321, 19.06], [0.528, 4.836, 20.667], [2.527, 6.53, 19.028], [0.524, 8.831, 22.246], [2.273, 6.242, 21.151], [0.52, 10.085, 20.662], [2.427, 0.363, 19.018], [0.752, 1.966, 17.446], [4.021, 10.08, 20.66], [0.524, 3.579, 22.248], [7.525, 2.105, 20.856], [2.271, 2.429, 22.671], [9.347, 4.346, 16.934], [0.655, 6.737, 17.914], [3.672, 2.748, 17.275], [9.472, 6.24, 18.905], [9.275, 7.68, 22.673], [4.452, 8.944, 17.895], [5.773, 10.121, 22.616], [7.597, 1.843, 18.312], [0.525, 7.361, 20.856], [2.222, 3.273, 19.401], [2.445, 1.107, 14.006], [9.272, 10.122, 22.62], [4.151, 0.724, 17.924], [9.275, 0.993, 21.145], [4.024, 8.828, 22.244], [0.47, 0.043, 18.331], [2.273, 7.682, 22.674], [5.823, 1.082, 19.066], [1.24, 8.605, 18.352], [7.526, 10.078, 20.66], [4.023, 7.355, 20.858], [7.226, 6.19, 16.649], [6.548, 3.552, 17.729], [3.35, 2.848, 12.104], [9.45, 3.098, 15.412], [0.523, 2.113, 20.853], [2.053, 2.288, 15.62], [5.642, 1.136, 16.615], [7.524, 7.355, 20.857], [9.27, 4.871, 22.617], [3.295, 9.822, 14.606], [9.254, 0.773, 19.032], [1.454, 4.868, 17.615], [5.774, 2.429, 22.67], [4.02, 4.828, 20.664], [10.857, 3.512, 18.672], [6.317, 2.13, 14.43], [7.521, 4.829, 20.662], [4.023, 2.106, 20.856], [5.772, 4.87, 22.62], [4.022, 3.577, 22.247], [9.275, 2.43, 22.673], [2.271, 0.994, 21.142], [6.02, 6.319, 18.968], [5.774, 7.68, 22.671], [7.524, 3.577, 22.245], [2.273, 4.872, 22.627], [0.814, 3.657, 15.066], [2.01, 1.218, 11.964], [7.542, 2.348, 12.071], [8.134, 7.636, 14.922], [5.166, 10.077, 14.277], [8.204, 1.63, 16.408], [3.082, 8.649, 19.205], [5.287, 3.211, 16.107], [0.67, 9.212, 14.45], [10.078, 9.815, 16.74]]}, "run_times": ["melt and quench of 2 cells with the learned potential PET-MAD, 64 runs (154 atoms): 2,175 to 4,203 s each on 4 vCPUs (AMD EPYC, Intel Xeon).", "r²SCAN relaxation, 128 runs (154 atoms): 75 to 1,168 s each on 16 vCPUs (AMD EPYC, Intel Xeon).", "HSE06 single point, 4 runs (154 atoms): 345 to 671 s each on 16 vCPUs (AMD EPYC, Intel Xeon)."]}